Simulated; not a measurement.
{"formula": "V9W4", "space_group": "R-3m", "property": "Bader charges", "method": {"name": "r²SCAN, with Bader's analysis of the density", "program": "our DFT code", "known_error": "In our tests on over 100 crystals, our DFT code's and VASP's mean charges of an element differed by 0.01 e in the median, and by about 0.3 e at most, in perchlorates, where our DFT code's match a calculation with all the electrons."}, "notes": ["Sites are numbered by element in the order of the structure's list, and are given only where an element's atoms differ by 0.05 e or more.", "A Bader charge is not an oxidation state: in a salt it's usually smaller, and in an alloy it also counts how the atoms share the space.", "Our own script averages the atoms' charges, and gives any maximum of the density on a bond between two like atoms of a non-metal or metalloid to those atoms.", "Electrons between the atoms, as in an electride, count as an atom's unless the density has a maximum there.", "The values leave out spin–orbit coupling.", "The remaining notes are on the crystal's structure and ground state.", "r²SCAN can give a metal moments that are too large, or that the real one lacks, and can choose the wrong order."], "structure": {"cell": {"a": 4.888, "c": 26.647}, "sites": [["V", "3a", 0, 0, 0], ["V", "6c", 0, 0, 0.457], ["V", "18h", 0.1652, 0.8348, 0.743], ["W", "6c", 0, 0, 0.1676], ["W", "6c", 0, 0, 0.3519]], "relaxed_in": "r²SCAN", "starting_structure": "a calculated one from the Open Quantum Materials Database"}, "values": {"mean_charges_e": {"V": 0.32, "W": -0.72}, "charges_of_unlike_sites_e": {"V1": 0.27, "V2": 0.59, "V3": 0.24, "W1": -0.76, "W2": -0.68}, "mean_basin_volumes_Å3": {"V": 11.6, "W": 19.9}}, "ground_state": {"method": "r²SCAN", "program": "our DFT code", "energy_above_hull_meV_per_atom": 38, "magnetic_order": "antiferromagnetic"}, "run_times": {"this_property": ["Our DFT code, r²SCAN single point with Bader charges (26 atoms, 256 k-points, spin-polarised): 2.1 min on 16 vCPUs (AMD EPYC)."]}}